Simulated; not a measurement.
{"formula": "Ca4GdO(BO3)3", "space_group": "Cm", "property": "the elastic constants, and the bulk, shear and Young's moduli", "method": {"name": "small strains, starting from the crystal as relaxed in r²SCAN+D3", "program": "our DFT code", "run_in": "r²SCAN+D3", "as_run": ["Our DFT code strained the relaxed crystal, in r²SCAN+D3."], "in_general": "The cell is strained slightly along each independent direction, its atoms are relaxed, and the elastic constants are read from the stresses, in the ground state's own method and magnetic order. The moduli are Hill's means for a dense polycrystal at 0 K. They say how a perfect crystal gives at first, and nothing of when it yields or breaks. Our DFT code, VASP or ABINIT gives the forces and stresses, and our own scripts fit the constants to them. Outside our DFT code they also relax the atoms, and they correct VASP's stress for its cutoff."}, "notes": ["Our DFT code strained the relaxed crystal, in r²SCAN+D3."], "structure": {"cell": {"a": 8.051, "b": 15.937, "c": 3.538, "beta": 101.27}, "sites": [["Ca", "4b", 0, 0.1126, 0], ["Ca", "4b", 0.123, 0.3171, 0.3285], ["Gd", "2a", 0.3591, 0, 0.6717], ["B", "2a", 0.7341, 0, 0.3729], ["B", "4b", 0.3102, 0.1942, 0.7558], ["O", "2a", 0.1848, 0, 0.0913], ["O", "2a", 0.5597, 0, 0.2746], ["O", "4b", 0.1526, 0.1716, 0.5578], ["O", "4b", 0.3203, 0.4251, 0.4218], ["O", "4b", 0.3291, 0.2687, 0.9538], ["O", "4b", 0.4485, 0.1427, 0.7516]], "relaxed_in": "r²SCAN+D3", "starting_structure": "a measured one from the Crystallography Open Database"}, "values": {"bulk_modulus_in_GPa": 111, "shear_modulus_in_GPa": 43, "Young's_modulus_in_GPa": 115}, "notes_on_the_results": {"notes": ["Elastic constants in GPa (atoms relaxed under strains of about 1%, x along a and y in the plane of a and b): C₁₁ = 178, C₁₂ = 71.9, C₁₃ = 88.4, C₂₂ = 182, C₂₃ = 72.7, C₃₃ = 170, C₄₄ = 27.4, C₅₅ = 45.7, C₆₆ = 53.1, C₁₅ = 2.6, C₂₅ = −0.4, C₃₅ = 4.6, C₄₆ = 4.2.", "A polycrystal, by Hill's mean: bulk modulus 111 GPa, shear modulus 43.5 GPa, Young's modulus 115 GPa, Poisson's ratio 0.33."]}, "run_times": {"this_calculation": ["Our DFT code, r²SCAN+D3 relaxation in a fixed cell for the elastic constants, 9 runs (36 atoms, 40 k-points, spin-polarised): from 1.8 min (4 steps) to 9.2 min (10 steps) on 16 vCPUs, summing to 46 min."]}}